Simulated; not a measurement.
{"formula": "GdLuCu2O2S2", "space_group": "P4mm", "property": "magnetic ordering temperature, exchange couplings and magnons", "method": {"name": "r²SCAN fit to collinear orders' energies, with a classical Monte Carlo", "program": "The DFT code and UppASD 6.0.2", "known_error": "Our tests had too few crystals with such spins to give its error."}, "notes": ["The couplings are from the energies of collinear orders, with the relaxed crystal held. 14 runs were made, in cells of up to 32 atoms. The k-meshes have 24 to 40 points.", "The Curie–Weiss temperature is much rougher than an ordering temperature, and can have the wrong sign where couplings compete.", "A coupling's neighbours are the number of such pairs that an atom of its first site has, on average.", "With the same couplings, quantum spins S would have mean-field and Curie–Weiss temperatures (S + 1)/S times as large as these classical ones.", "The model leaves out the spins' dipolar energy, which matters where they order at a few kelvin.", "The remaining notes are on the crystal's structure and ground state.", "The gap in r²SCAN is typically 20 to 30% too narrow, by our tests.", "r²SCAN can choose the wrong magnetic order, or give one to a crystal that really has none."], "caution": "Some of these results are doubtful; see the notes after them.", "values": {"neel_temperature_K": 3.9, "mean_field_temperature_K": 9.3, "curie_weiss_temperature_K": -9.0, "model_keeps_the_order": true, "magnon_bandwidth_meV": 0.69, "fastest_magnon_speed_km_per_s": 0.28, "mean_spins_with_what_they_induce_μB": {"Gd": 7.0}, "chief_couplings": [{"pair": "Gd–Gd", "distance_Å": 3.79, "neighbours": 4, "spins": "opposed", "J_meV": -0.59}, {"pair": "Gd–Gd", "distance_Å": 5.37, "neighbours": 4, "spins": "parallel", "J_meV": 0.01}, {"pair": "Gd–Gd", "distance_Å": 7.59, "neighbours": 4, "spins": "parallel", "J_meV": 0.01}]}, "structure": {"cell": {"a": 3.794, "c": 8.34}, "sites": [["Gd", "1a", 0, 0, 0], ["Lu", "1b", 0.5, 0.5, 0.2748], ["Cu", "2c", 0.5, 0, 0.6366], ["O", "2c", 0.5, 0, 0.1464], ["S", "1a", 0, 0, 0.465], ["S", "1b", 0.5, 0.5, 0.8146]], "relaxed_in": "r²SCAN", "starting_structure": "a calculated one from the Open Quantum Materials Database"}, "ground_state": {"method": "r²SCAN", "program": "dft", "energy_above_hull_meV_per_atom": 42, "magnetic_order": "antiferromagnetic"}, "notes_on_the_results": {"notes": ["They are fitted to E = −Σ J e·e over pairs of unit vectors, so a positive J favours parallel spins. There are 4 couplings, out to 8.3 Å, which take in those of longer bonds. Of the couplings, 1 is too small to tell from none, and taken as none. The fit misses the energies by 0.01 meV per spin, where those energies span 2.4 meV per spin.", "All of one atom's couplings add up to: Gd +2.41 meV. In such a sum each counts as positive where it favours this order. In the model, parallel spins lie 2.4 meV per spin above this order, with the structure held.", "In the model this order is stable against every small turn, so no spiral, canting or other order lies lower.", "In one direction its order has next to no stiffness, since its layers or chains are hardly coupled or since couplings cancel, and a lone layer or chain of such spins never quite orders. So the Monte Carlo's figure is only an estimate: the temperature at which the order spreads across the finite sample that was simulated, or across one of its layers. Whether and where the real crystal orders would depend on its anisotropy and on quantum fluctuations, which are left out.", "The magnons are from linear spin-wave theory without anisotropy. The long waves' speed in the slowest direction couldn't be settled."]}, "run_times": {"this_property": ["r²SCAN single point, 14 runs (spin-polarised): from 25 s (16 atoms, 36 k-points) to 1.8 min (32 atoms, 24 k-points) on 4 vCPUs (Intel Xeon), summing to 11 min.", "UppASD, classical Heisenberg Monte Carlo temperature scan with the model's ground state and spin waves (2 spins and 12 couplings per cell, supercells of some thousands of spins): 34 s on 16 vCPUs (AMD EPYC).", "Together these used 53 vCPU-minutes."]}}